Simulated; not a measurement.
{"formula": "La2PdZn3", "space_group": "Fmmm", "property": "plasma frequency and Fermi velocity", "method": {"name": "r²SCAN", "program": "The DFT code and BoltzTraP2 26.3.1", "known_error": "In our tests on 28 metals, its plasma frequencies missed the measured ones by 13% in the median and were mostly too high, most of all in the magnets Fe and FeSn, at 1.7 and 2.6 times the measured."}, "notes": ["BoltzTraP2 interpolated the bands from 2357 irreducible k-points. The sums over the Fermi surface are at 300 K, without spin–orbit coupling. The plasma frequency is Drude's, unscreened. All electrons are taken to have one mean free path λ, which isn't calculated. Correlations that make electrons heavier are left out."], "values": {"plasma_frequency_eV": 3.66, "rms_fermi_velocity_1e5_m_per_s": 3.74, "resistivity_times_mean_free_path_1e-16_ohm_m2": 15.7, "lowest_plasma_frequency_eV": 3.17, "highest_plasma_frequency_eV": 3.89, "resistivity_times_mean_free_path_along_best_axis_1e-16_ohm_m2": 13.7, "resistivity_times_mean_free_path_along_worst_axis_1e-16_ohm_m2": 18.1}, "structure": {"cell": {"a": 7.663, "b": 9.074, "c": 15.627}, "sites": [["La", "8f", 0.25, 0.25, 0.25], ["La", "8g", 0.2399, 0, 0], ["Pd", "8i", 0, 0, 0.1666], ["Zn", "8i", 0, 0, 0.3349], ["Zn", "16m", 0, 0.2472, 0.4171]], "relaxed_in": "r²SCAN", "starting_structure": "a calculated one from the Alexandria database"}, "ground_state": {"method": "r²SCAN", "program": "dft", "energy_above_hull_meV_per_atom": 32, "magnetic_order": "none"}, "notes_on_the_results": {"notes": ["The plasma frequency is 3.89 eV along c, 3.86 along b and 3.17 along a, with a root mean square of 3.66. On their own k-mesh, these sums have 0.83 states per eV and atom at the Fermi level.", "The resistivity times λ is 13.7 × 10⁻¹⁶ Ω m² along b, 16.0 along c and 18.1 along a, with a harmonic mean of 15.7.", "The remaining notes are on the crystal's structure and ground state.", "Another structure of this formula, one from Alexandria in space group Pmm2, lies 11 meV per atom below the crystal."]}, "run_times": {"this_property": ["r²SCAN single point with band energies, 10 runs (12 atoms, 189 k-points): from 9 s (bands at 56 k-points) to 82 s (bands at 1,179 k-points) on 16 vCPUs, summing to 8.8 min.", "BoltzTraP2, band interpolation and Boltzmann transport, 5 runs (12 atoms, 8 bands): from 4 s (56 irreducible k-points) to 34 s (2,357 irreducible k-points) on 4 vCPUs (AMD EPYC), summing to 57 s.", "Together these used 2.4 vCPU-hours."]}}